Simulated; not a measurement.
{"formula": "RbTlSe4", "space_group": "Cm", "property": "band gap", "method": {"name": "HSE06, without phonons or spin–orbit coupling, but for the values that name the coupling", "program": "dft", "known_error": "In our tests on 27 semiconductors to which it gave under 1 eV, HSE06 missed the measured gap by 0.2 eV on average."}, "notes": ["HSE06's band edges were sought on its k-mesh, at points where the ground state's bands lie at or near their edges, and where its own levels pointed to a narrower gap. So a place that symmetry doesn't fix is usually taken from those bands, and is only rough.", "The change that spin–orbit coupling makes to the gap is from HSE06 made self-consistent with it.", "In our tests on 16 gaps under 4 eV, HSE06 with the coupling was 0.2 eV narrower than measured on average, and it can be 1 eV narrower in an ionic crystal.", "Coordinates of k are in the reciprocal axes of the conventional cell."], "caution": "Some of these results are doubtful; see the notes after them.", "structure": {"cell": {"a": 11.241, "b": 5.25, "c": 7.946, "beta": 131.57}, "sites": [["Rb", "2a", 0, 0, 0], ["Tl", "2a", 0.2151, 0, 0.6889], ["Se", "2a", 0.4175, 0, 0.4205], ["Se", "2a", 0.6012, 0, 0.823], ["Se", "2a", 0.6397, 0, 0.3813], ["Se", "2a", 0.8433, 0, 0.3365]], "relaxed_in": "r²SCAN+rVV10", "starting_structure": "a calculated one from the Alexandria database"}, "values": {"band_gap_eV": 0.13, "gap_type": "indirect", "valence_top_at": "zone-boundary point k = (0.5, 0.5, −0.5)", "conduction_bottom_at": "near k = (0, 0.5, 0.5)", "least_direct_gap_eV": 0.2, "least_direct_gap_at": "near k = (0, 0.5, 0.5)", "band_gap_with_spin_orbit_eV": 0.08, "gap_type_with_spin_orbit": "direct, or nearly so", "least_direct_gap_with_spin_orbit_eV": 0.08}, "ground_state": {"method": "r²SCAN+rVV10", "program": "dft", "energy_above_hull_meV_per_atom": 63, "band_gap_eV": 0.0, "band_gap_with_spin_orbit_eV": 0.0, "magnetic_order": "none"}, "notes_on_the_results": {"notes": ["In so narrow a gap the coupling may have inverted the bands, which this calculation doesn't check.", "The remaining notes are on the crystal's structure and ground state.", "The ground state's bands, in r²SCAN+rVV10, touch or overlap only slightly, and that functional can close a real gap."]}, "run_times": {"this_property": ["HSE06 single point with band energies, 6 runs (6 atoms): from 16 s (100 k-points, bands at 15 k-points) to 55 s (75 k-points, bands at 15 k-points) on 16 vCPUs, summing to 3.6 min.", "HSE06+SOC single point with band energies, 4 runs (6 atoms, 75 k-points): from 2.0 min (bands at 15 k-points) to 4.0 min (bands at 3 k-points) on 16 vCPUs, summing to 12 min.", "Together these used 4.2 vCPU-hours."]}}